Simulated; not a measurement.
{"formula": "K2ZnCl4", "space_group": "Pna2_1", "property": "band gap", "method": {"name": "HSE06, without phonons or spin–orbit coupling, but for the values that name the coupling", "program": "dft", "known_error": "In our tests on ten ionic halides to which it gave 4 to 6 eV, HSE06 was 1.1 to 2.6 eV narrower than the measured band gap."}, "values": {"band_gap_eV": 5.96, "gap_type": "direct", "valence_top_at": "Γ", "conduction_bottom_at": "Γ", "least_direct_gap_eV": 5.96, "band_gap_with_spin_orbit_eV": 5.96}, "structure": {"cell": {"a": 8.83, "b": 12.405, "c": 7.012}, "sites": [["K", "4a", 0.0192, 0.1787, 0], ["K", "4a", 0.1156, 0.4304, 0.4989], ["Zn", "4a", 0.2162, 0.0746, 0.4978], ["Cl", "4a", 0.0362, 0.9205, 0.9932], ["Cl", "4a", 0.1766, 0.6534, 0.7417], ["Cl", "4a", 0.1861, 0.4051, 0.9982], ["Cl", "4a", 0.1785, 0.6542, 0.2541]], "relaxed_in": "r²SCAN+rVV10", "starting_structure": "a calculated one from the Materials Project"}, "ground_state": {"method": "r²SCAN+rVV10", "program": "dft", "energy_above_hull_meV_per_atom": 8, "band_gap_eV": 5.13, "magnetic_order": "none"}, "notes_on_the_results": {"notes": ["Spin–orbit coupling doesn't change the gap in r²SCAN on this structure, and so is taken not to change HSE06's.", "The remaining notes are on the crystal's structure and ground state.", "The crystal's structure is within 0.1 Å of space group Pnma.", "The crystal lies 8 meV per atom above another structure of this formula, in space group Pna2_1."]}, "run_times": {"this_property": ["HSE06 single point with band energies (28 atoms, 8 k-points, bands at 4 k-points): 49 s on 32 vCPUs (Intel Xeon).", "r²SCAN single point (28 atoms, 18 k-points): 31 s on 4 vCPUs (AMD EPYC).", "r²SCAN single point (28 atoms, 48 k-points): 22 s on 16 vCPUs (AMD EPYC).", "r²SCAN single point with band energies (28 atoms, 18 k-points, bands at 44 k-points): 42 s on 16 vCPUs (AMD EPYC).", "r²SCAN single point with band energies (28 atoms, 18 k-points, bands at 4 k-points): 40 s on 4 vCPUs (AMD EPYC).", "r²SCAN+SOC single point with band energies (28 atoms, 18 k-points, with a search for the band edges over many further k-points): 4.1 min on 16 vCPUs (AMD EPYC).", "Together these used 1.9 vCPU-hours.", "Of these, the runs added for a study of the band edges with spin–orbit coupling (methods run: r²SCAN, r²SCAN+SOC) used 87 vCPU-minutes.", "A calculation may also rest on runs that weren't added for it."]}}